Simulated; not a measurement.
{"formula": "C12H28N12O2", "space_group": "P-1", "property": "orbital make-up of the electronic states", "method": {"name": "r²SCAN+rVV10, with Löwdin's projections of the states", "program": "our DFT code", "known_error": "In our tests on 61 crystals, our DFT code and VASP agreed within 0.05 eV on a centre and 1 point on a share nine times in ten, but another choice of orbitals often changes a share by 10 to 60% of itself, and typically moves a centre by 0.1 eV, or by 0.3 for an early metal's d and 0.7 for a metal's p."}, "notes": ["Our DFT code projects the states on free atoms' orbitals, made orthogonal by Löwdin's method, and our own script averages over energy, so counts and shares are approximate.", "A shell's centre is the mean energy of the middle 80% of its filled states, over all its element's atoms, and its marks are the means around their 10% and 90% points. Its count includes its share of the bonds, so a formally empty shell has one too.", "What a shell has below the lowest energy that is counted, as in the 2s bands of N, O and F, is left out, so its count can be short.", "Energies are from the valence-band top, and states are counted down to −12 eV. A shell may have gaps between its marks, so its centre is a mean and needn't be a level. Weight in a distant band can pull a mark far out, and the centre too.", "The shares of the highest filled and the lowest empty state are means over any states that are degenerate with them. Those within 0.3 eV can differ, since a flatter band nearby can outweigh that state.", "The rest of the states lies in shells that aren't named, such as most elements' outer s, or in no orbital, as between the atoms.", "The remaining notes are on the crystal's structure and ground state.", "In a crystal of molecules, the gap in r²SCAN+rVV10 was typically 35 to 45% narrower than by G₀W₀ in our tests."], "values": {"filled_shells": {"C 2p": {"electrons_per_atom": 2.9, "centre_eV": -5.24, "lower_mark_eV": -8.6, "upper_mark_eV": -2.8}, "H 1s": {"electrons_per_atom": 0.7, "centre_eV": -5.37, "lower_mark_eV": -9.5, "upper_mark_eV": -3.1}, "O 2p": {"electrons_per_atom": 4.8, "centre_eV": -3.22, "lower_mark_eV": -7.7, "upper_mark_eV": -0.4}, "N 2p": {"electrons_per_atom": 3.2, "centre_eV": -4.09, "lower_mark_eV": -9.4, "upper_mark_eV": -0.8}}, "shares_within_0.3_eV_of_the_valence_band_top_percent": {"N 2p": 73, "C 2p": 4, "O 2p": 3, "H 1s": 1, "the rest": 18}, "shares_within_0.3_eV_of_the_conduction_band_bottom_percent": {"N 2p": 95, "C 2p": 2, "the rest": 2}, "shares_of_the_highest_filled_state_percent": {"N 2p": 73, "C 2p": 4, "O 2p": 3, "H 1s": 1, "the rest": 18}, "shares_of_the_lowest_empty_state_percent": {"N 2p": 95, "C 2p": 2, "the rest": 3}}, "structure": {"cell": {"a": 5.386, "b": 8.203, "c": 10.197, "alpha": 78.97, "beta": 85.45, "gamma": 80.03}, "sites": [["C", "2i", 0.0178, 0.2781, 0.0683], ["C", "2i", 0.1178, 0.8645, 0.6637], ["C", "2i", 0.147, 0.3164, 0.1822], ["C", "2i", 0.1886, 0.2685, 0.4239], ["C", "2i", 0.1924, 0.5616, 0.6704], ["C", "2i", 0.4569, 0.8904, 0.1617], ["H", "2i", 0.0109, 0.1429, 0.0811], ["H", "2i", 0.0261, 0.027, 0.3269], ["H", "2i", 0.085, 0.2566, 0.5204], ["H", "2i", 0.0976, 0.4525, 0.6804], ["H", "2i", 0.14, 0.3108, 0.9789], ["H", "2i", 0.1773, 0.4469, 0.1638], ["H", "2i", 0.2102, 0.8785, 0.5642], ["H", "2i", 0.2555, 0.8472, 0.7392], ["H", "2i", 0.279, 0.3801, 0.4061], ["H", "2i", 0.288, 0.5866, 0.5722], ["H", "2i", 0.2977, 0.6683, 0.0165], ["H", "2i", 0.3217, 0.5452, 0.7499], ["H", "2i", 0.327, 0.1561, 0.4184], ["H", "2i", 0.3297, 0.2348, 0.1923], ["O", "2i", 0.2276, 0.6279, 0.9444], ["N", "2i", 0.0052, 0.2886, 0.3171], ["N", "2i", 0.2992, 0.6915, 0.2844], ["N", "2i", 0.3359, 0.7612, 0.1577], ["N", "2i", 0.3954, 0.7752, 0.3628], ["N", "2i", 0.4671, 0.9925, 0.9435], ["N", "2i", 0.4963, 0.9004, 0.2881]], "relaxed_in": "r²SCAN+rVV10", "starting_structure": "a measured one from the Crystallography Open Database"}, "ground_state": {"method": "r²SCAN+rVV10", "program": "our DFT code", "energy_above_hull_meV_per_atom": 260, "magnetic_order": "none"}, "notes_on_the_results": {"notes": ["The remaining notes are on the crystal's structure and ground state.", "Its volume ends 6% smaller than in the measured structure from which it began. The calculation leaves out thermal and zero-point expansion."]}, "run_times": {"this_property": ["Our DFT code, r²SCAN+rVV10 single point with density of states (54 atoms, 60 k-points, 462-point k-mesh for the density of states): 89 s on 16 vCPUs (AMD EPYC)."]}}